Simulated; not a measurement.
{"formula": "BN", "space_group": "R3m", "property": "effective masses", "method": {"name": "r²SCAN+rVV10 without spin–orbit coupling or phonons, as the bare bands' conductivity masses, averaged over each edge's carriers at 300 K", "program": "The DFT code and BoltzTraP2 26.3.1", "known_error": "In our tests against HSE06 with spin–orbit coupling, r²SCAN's mean masses were 8% off for the electrons of 12 semiconductors and 13% off for the holes of nine, which were mostly too light."}, "notes": ["A carrier's mass is the harmonic mean over directions.", "The distance to the next band is the least at one k-point, among the states within 0.1 eV of the edge.", "Coordinates of k are in the reciprocal axes of the conventional cell.", "The remaining notes are on the crystal's structure and ground state.", "The gap in r²SCAN+rVV10 is typically 20 to 30% too narrow, by our tests."], "values": {"electron_mass_mₑ": 0.5, "electron_masses_by_direction_mₑ": {"in the ab plane": 0.43, "along c": 0.78}, "electron_density_of_states_mass_mₑ": 1.6, "effective_density_of_conduction_states_at_300_K_per_cm3": 5.1e+19, "conduction_bottom_at": "zone-boundary point k = (0, 0.5, 1)", "distance_to_the_next_conduction_band_eV": "over 5", "hole_mass_mₑ": 0.94, "hole_masses_by_direction_mₑ": {"in the ab plane": 0.68, "along c": 4.0}, "hole_density_of_states_mass_mₑ": 6.0, "effective_density_of_valence_states_at_300_K_per_cm3": 3.7e+20, "valence_top_at": "near k = (0.31, 0.31, 0)", "distance_to_the_next_valence_band_eV": "over 3"}, "structure": {"cell": {"a": 2.5, "c": 9.759}, "sites": [["B", "3a", 0, 0, 0], ["N", "3a", 0, 0, 0.333]], "relaxed_in": "r²SCAN+rVV10", "starting_structure": "a calculated one from the Materials Project"}, "ground_state": {"method": "r²SCAN+rVV10", "program": "dft", "energy_above_hull_meV_per_atom": 0, "magnetic_order": "none"}, "notes_on_the_results": {"notes": ["Electrons, whose edge lies at the zone-boundary point k = (0, 0.5, 1): 0.43 mₑ in the ab plane and 0.78 along c, with a harmonic mean of 0.50. Their density-of-states mass, with all bands and valleys, is 1.60 mₑ. At the edge's own wavevector, the next band lies 5.91 eV higher. Among the states within 0.1 eV of the edge, that vertical distance falls to about 5.80 eV.", "Holes, whose edge lies at a point near k = (0.31, 0.31, 0): 0.68 mₑ in the ab plane and 4.00 along c, with a harmonic mean of 0.94. Their density-of-states mass, with all bands and valleys, is 6.03 mₑ. At the edge's own wavevector, the next band lies over 3 eV lower. Among the states within 0.1 eV of the edge, that vertical distance stays over 3 eV."]}, "run_times": {"this_property": ["r²SCAN+rVV10 single point with band energies, 4 runs (2 atoms, 675 k-points): from 5 s (bands at 366 k-points) to 6 s (bands at 320 k-points) on 4 vCPUs (AMD EPYC), summing to 22 s.", "BoltzTraP2, band interpolation and Boltzmann transport (2 atoms, 2 bands, 630 irreducible k-points): 8 s on 4 vCPUs (AMD EPYC).", "Together these used 2.0 vCPU-minutes."]}}